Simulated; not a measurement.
{"formula": "Li2Ge3I8", "space_group": "C2/m", "property": "Bader charges", "method": {"name": "r²SCAN+rVV10, with Bader's analysis of the density", "program": "our DFT code", "known_error": "In our tests on over 100 crystals, our DFT code's and VASP's mean charges of an element differed by 0.01 e in the median, and by about 0.3 e at most, in perchlorates, where our DFT code's match a calculation with all the electrons."}, "notes": ["Sites are numbered by element in the order of the structure's list, and are given only where an element's atoms differ by 0.05 e or more.", "A Bader charge is not an oxidation state: in a salt it's usually smaller, and in an alloy it also counts how the atoms share the space.", "Our own script averages the atoms' charges, and gives any maximum of the density on a bond between two like atoms of a non-metal or metalloid to those atoms.", "The values leave out spin–orbit coupling.", "The remaining notes are on the crystal's structure and ground state.", "The gap of a halide in r²SCAN+rVV10 is typically 25 to 35% too narrow, by our tests.", "With spin–orbit coupling a gap in r²SCAN+rVV10 is usually too narrow, so it needn't be nearer the real one than the gap without."], "structure": {"cell": {"a": 14.725, "b": 8.459, "c": 7.348, "beta": 109.66}, "sites": [["Li", "4i", 0.2459, 0, 0.4675], ["Ge", "2a", 0, 0, 0], ["Ge", "4h", 0, 0.2584, 0.5], ["I", "4i", 0.1285, 0, 0.7589], ["I", "4i", 0.3764, 0, 0.2549], ["I", "8j", 0.1255, 0.2492, 0.2522]], "relaxed_in": "r²SCAN+rVV10", "starting_structure": "a calculated one from the Alexandria database"}, "values": {"mean_charges_e": {"Li": 0.9, "Ge": 0.76, "I": -0.51}, "charges_of_unlike_sites_e": {"I1": -0.46, "I2": -0.47, "I3": -0.56}, "mean_basin_volumes_Å3": {"Li": 4.2, "Ge": 19.2, "I": 45.5}}, "ground_state": {"method": "r²SCAN+rVV10", "program": "our DFT code", "energy_above_hull_meV_per_atom": 16, "magnetic_order": "none"}, "run_times": {"this_property": ["Our DFT code, r²SCAN+rVV10 single point with Bader charges (13 atoms, 100 k-points): 9 s on 16 vCPUs (AMD EPYC)."]}}